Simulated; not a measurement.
{"fragment": "O2", "formula": "O2", "covered_by": "CO*, 10 in the cell, or 9.8 a nm²", "face": "Ru(0001)", "about": "Part of a network of reactions for the thermal atomic layer deposition of Ru on itself. The slab was cut from the crystal at rev-vdW-DF2's lattice (a = 2.711, c = 4.276 Å), and is 6.4 Å thick, with its lowest 50% of atoms held. In rev-vdW-DF2's tests of this slab with Cl, CO and an adatom, a finer k-mesh than the energies' moved an energy of adsorption by up to 0.01 eV (0.5%), a wider cell (where the site was the same) by 0.01 eV (0.6%), and more held layers by 0.07 eV (3.3%), where the percentages are of those energies' mean size.", "method": "Plane-wave PAW DFT in our DFT code. rev-vdW-DF2 made the structures and vibrations, from starts that learned potentials proposed, and r²SCAN+rVV10, optB88-vdW and RPBE are single points on those structures. optB88-vdW is close kin to rev-vdW-DF2, so their agreement shows little. RPBE has no dispersion, so it binds large fragments too weakly, to the slab and to each other. A star marks what is adsorbed. Energies are electronic, with no zero-point energy unless they say so. PET-MAD ran with D3 dispersion. The slab is Ru64, with its lowest 32 atoms held, in a cell of 1.02 nm² by 22.5 Å, with a dipole correction. Its k-mesh is 2×2 shifted for structures and 3×3 shifted for energies, which are extrapolated from a Gaussian smearing of 0.2 eV. Each energy had a search for lower electronic states. rev-vdW-DF2's also tested for a magnet, and the other methods have spin only where it found one. In a bond or a structure the slab's atoms are marked (s) and the layer's (l), and z is from the slab's highest atom under the layer alone. Atoms count as bonded within 1.22 times the sum of their covalent radii plus 0.1 Å, and hollows of different stacking aren't told apart. Wavenumbers are with the slab held still, so by the reduced mass the stretch of a bond to one of its atoms is too low, by up to about half where that atom is much the lighter. The layer is held still too, so the stretch of a heavy atom's bond to one of its light atoms can be several times too low. The layer's copies are spectators, and whatever the equation names is added to them. Every structure has that same count, which stay whole on the slab but are arranged anew, and its energy is taken against the layer alone, as its own search arranged it, which needn't be the lowest way. What is added can squeeze the spectators into the rest of a small cell, which can cost more than on a wide face at this coverage. Only a metal atom that is added, bare or in a complex, may bond to spectators, and not if one of its ligands is their like. Any other bond to one counts as another species, and so as another step. Whether such a layer would form, or last at a process's temperature, isn't tested here.", "the_layer_alone_in_rev-vdW-DF2": {"copies_by_their_bonds": {"C to 3 Ru": 7, "C to 1 Ru": 3}}, "known_errors": ["Against 9 binding energies of H, O and small molecules on Ru, Rh and Ir, derived from measurements, the mean absolute error was 0.33 eV (29% of the mean size) in rev-vdW-DF2, 0.49 (43%) in r²SCAN+rVV10, 0.33 (29%) in optB88-vdW and 0.29 (25%) in RPBE. In rev-vdW-DF2, all of them were too strong. RPBE's error is mostly that of NH₃ and two alkanes, which it binds too weakly or not at all. In rev-vdW-DF2, 7 differences between them of over 0.2 eV (0.61 on average) were 25% off, and 100% had the right sign. So rev-vdW-DF2 missed our pass mark (0.2 eV and 25%, with differences under 50% off and 85% right in sign). Trends between faces are barely tested. No measured case had a halogen, a precursor or a large ligand, or was on Mo or a compound.", "That check is of clean faces. Among spectators only two values were checked, water's binding among O on Ru and CO's barrier to burning among O on Rh (with 0.44 of a layer, against the measured 0.5), and the mean absolute error was 0.18 eV (20% of the mean size) in rev-vdW-DF2, 0.33 (37%) in r²SCAN+rVV10, 0.18 (21%) in optB88-vdW and 0.27 (30%) in RPBE. These are too few for a pass.", "A lower arrangement may exist. A fragment that is no step's reactant has seldom had such a start.", "Of 161 random states and tops on covered faces, a search twice as long from another seed found one lower by over 0.1 eV for 29 (18%), by 1.12 eV at most, and only a higher one for 25. It found one for 1 of the 2 that had none.", "In 14 random cases with no spin in the narrower cells, VASP's r²SCAN+rVV10 gave the saddles' heights over their two ends within 0.008 eV of this program's on average (1.0% of their mean size), and 0.04 eV at worst."], "search": "The learned potential PET-MAD relaxed 56 starts, and then 32 changes to the lowest. The starts brought the free molecule down onto the layer or into a hole in it, or took its poses from the clean face, so a lower form may lie behind a barrier. One more had DFT's state on the clean face, held while the spectators settled. Another learned potential relaxed the lowest again. DFT relaxed 6 of the proposed structures.", "reaction": "O2(g) → O2*", "its_energy_eV": {"covered": {"rev-vdW-DF2": -1.87, "r²SCAN+rVV10": -1.82, "optB88-vdW": -1.9, "RPBE": -0.73, "range": "1.17 eV, 74% of their mean size (0.08 eV without RPBE)", "signs": "agree"}}, "in_rev-vdW-DF2": {"bonded": "O to 1 Ru; O to 2 Ru", "bonds_to_the_slab_Å": {"O1–Ru(s)": [1.97], "O2–Ru(s)": [2.1, 2.11]}, "own_bonds_Å": {"O1–O2": 1.45}, "bader_charge_e": -0.8, "bader_charges_e": {"O1": -0.38, "O2": -0.42}, "work_function_eV": {"the_layer_alone": 6.91, "with_it": 7.02}, "wavenumbers_cm-1": "219 231 340 396 477 634", "to_the_nearest_spectators_Å": ["O2–C(l) 2.93", "O2–C(l) 2.94", "O1–C(l) 3.19"], "structure_Å": "O1 0.00 0.00 1.78; O2 0.01 -1.44 1.59; Ru(s) 0.01 0.64 -0.09; Ru(s) -1.30 -1.70 -0.04; Ru(s) 1.30 -1.70 -0.04; C(l) -2.85 -0.83 1.44; C(l) 2.87 -0.82 1.44; C(l) 2.43 2.05 1.54"}, "notes": ["So that value says nothing of the layer's effect, and isn't given."], "run_times": ["a search for a fragment's layers with the learned potential PET-MAD (104 atoms): 2,716 s on 16 vCPUs (AMD EPYC).", "anneals by molecular dynamics, and relaxations with a learned potential, and not DFT (84 atoms): 67 s on one shared H100.", "relaxations with a learned potential, and not DFT, 2 runs (84 to 86 atoms): 2 to 3 s each on one shared H100.", "rev-vdW-DF2 relaxation of a slab in our DFT code, 10 runs (84 to 86 atoms): 60 to 220 s each on 16 vCPUs (AMD EPYC, Intel Xeon).", "rev-vdW-DF2 single point on a slab in our DFT code, with a search for lower electronic states, 3 runs (84 to 86 atoms): 22 to 265 s each on 16 vCPUs (AMD EPYC).", "a search for a fragment's poses with the learned potential PET-MAD (66 atoms): 117 s on 16 vCPUs (AMD EPYC).", "a search for a fragment's poses among spectators with the learned potential PET-MAD (86 atoms): 596 s on 16 vCPUs (Intel Xeon).", "a search for spectators' places around a held fragment with the learned potential PET-MAD (86 atoms): 94 s on 16 vCPUs (AMD EPYC).", "r²SCAN+rVV10 single point on a slab in our DFT code, with a search for lower electronic states, 2 runs (84 to 86 atoms): 137 to 253 s each on 16 vCPUs (AMD EPYC, Intel Xeon).", "optB88-vdW single point on a slab in our DFT code, with a search for lower electronic states, 2 runs (84 to 86 atoms): 42 to 57 s each on 16 vCPUs (AMD EPYC).", "RPBE single point on a slab in our DFT code, with a search for lower electronic states, 2 runs (84 to 86 atoms): 32 to 153 s each on 16 vCPUs (AMD EPYC, Intel Xeon).", "rev-vdW-DF2 force constants of an adsorbate by finite differences in our DFT code (86 atoms): 210 s on 16 vCPUs (Intel Xeon)."]}